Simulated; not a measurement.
{"material": "amorphous B₅₇Ca₁₈Si₁₆Al₉ oxide", "family": "silicate glasses and oxynitrides", "design": {"base": "B", "second": "Al", "second_percent": 9, "third": "Si", "third_percent": 16, "fourth": "Ca", "fourth_percent": 18, "nitrogen": 0}, "nominal_atomic_percent": {"Al": 3.61, "B": 22.89, "Ca": 7.23, "O": 59.84, "Si": 6.43}, "method": "One cell of this glass, which learned potentials quenched from the melt and DFT then relaxed. One cell's values scatter about the glass's. Springs kept the hot anions from pairing. So fast a quench leaves more disorder than a real glass has, and the composition may really crystallise or unmix. VASP then calculated the cells in r²SCAN+rVV10 at one k-point, without spin. A cell counts as relaxed if no force is over 0.15 eV/Å. A learned potential proposes how the ions follow a strain or a field, and directions in which it slides are pinned. That can leave one cell's modulus a fifth too high. The moduli are Voigt's averages, an upper bound. Neighbours are counted within 1.32 times the cation's usual distance to its three nearest anions, and their means are over the cations. The mean bond length averages each kind of bond's median. The formation energy is from the elements' crystals and molecules, whose runs had their own cutoff and k-meshes, with no correction. The electrons' responses are plain r²SCAN's. The spectrum is of independent electrons on a finer mesh, with the empty bands raised by HSE06's shift. Tauc's line is fitted where α is 30,000 to 200,000 per cm, and no gap is given where it ends well below the cells' lowest transitions. The index is at 633 nm, from ε∞ in a finite field, with that spectrum's dispersion.", "check_against_measurements": {"summary": "Against measurements on dense films and bulk glasses of oxides and oxynitrides, this method's mean error, and its root-mean-square error in a change, were: density 1% low and 5% (45 cases); Young's modulus 18% low and 21% (29 cases); index 1% high and 3% (34 cases); dielectric constant κ 3% low and 37% (76 cases); Tauc gap 13% low and 23% (31 cases, and 1 with no value). Over amorphous materials of all sorts, they were 1% high and 2% for 50 bond lengths, and 1% high and 13% for 53 coordination numbers. No formation energy or thermal conductivity was compared.", "properties": {"density": {"bar": "met", "least_change_taken_as_resolved": "12%"}, "Young's modulus": {"bar": "missed, with an error in a change of 21% (23% among films), against a bar of 11% and 64% for predicting no change", "least_change_taken_as_resolved": "26%"}, "refractive index": {"bar": "missed, with an error in a change of 4.1% among films, against a bar of 3.5% and 19% for predicting no change", "least_change_taken_as_resolved": "7%"}, "dielectric constant κ": {"bar": "missed, with an error in a change of 37% (45% among films), against a bar of 15% and 90% for predicting no change", "least_change_taken_as_resolved": "57%"}, "Tauc gap": {"bar": "missed, with an error in a change of 23%, against a bar of 9% and 39% for predicting no change", "least_change_taken_as_resolved": "26%"}, "mean bond length": {"bar": "missed, with an error in a change of 2.7% among films, against a bar of 2% and 22% for predicting no change", "least_change_taken_as_resolved": "4%"}, "mean coordination number": {"bar": "missed, with an error in a change of 13% (15% among films), against a bar of 10% and 69% for predicting no change", "least_change_taken_as_resolved": "17%"}}}, "atoms_in_the_cell": {"Al": 3, "B": 23, "Ca": 8, "O": 59, "Si": 6}, "density_g_per_cm3": 2.428, "youngs_modulus_gpa": 49.516, "mean_coordination": 4.175, "mean_bond_length_angstrom": 1.833, "formation_energy_ev_per_atom": -2.832, "static_dielectric_constant": 7.443, "refractive_index": 1.57, "tauc_gap_ev": 6.81, "bulk_modulus_gpa": 49.135, "shear_modulus_gpa": 18.586, "electronic_dielectric_constant": 2.433, "hse06_gap_between_levels_at_gamma_ev": 6.011, "failures": [], "structure_from_the_learned_potential": {"cubic_cell_side_angstrom": 10.647, "positions_angstrom": {"Al": [[1.962, 2.512, 5.81], [8.713, 10.398, 0.897], [5.18, 5.09, 10.44]], "B": [[8.564, 2.575, 8.614], [7.645, 8.889, 3.662], [0.335, 3.317, 8.253], [10.349, 6.74, 7.161], [0.57, 0.613, 1.109], [2.454, 8.66, 4.061], [7.164, 5.72, 8.722], [7.353, 3.468, 10.601], [8.985, 7.124, 5.184], [9.654, 7.677, 0.984], [7.293, 2.151, 4.733], [3.599, 8.069, 0.166], [3.819, 7.791, 8.161], [7.199, 5.141, 1.772], [5.131, 5.758, 7.909], [2.672, 2.041, 0.865], [7.448, 0.598, 2.824], [2.684, 4.978, 4.403], [4.568, 1.806, 5.173], [9.274, 6.777, 9.295], [3.868, 1.167, 10.276], [6.387, 3.926, 5.106], [9.007, 5.271, 3.411]], "Ca": [[5.085, 6.644, 3.658], [6.604, 7.888, 0.601], [4.89, 2.83, 8.155], [1.835, 5.773, 9.712], [4.657, 10.152, 2.575], [10.385, 10.473, 4.361], [10.125, 3.639, 5.279], [10.249, 3.659, 0.897]], "O": [[1.231, 1.771, 0.932], [10.518, 6.772, 8.503], [5.895, 0.275, 7.086], [6.087, 3.529, 10.163], [8.441, 2.907, 9.944], [3.637, 5.21, 0.537], [2.535, 7.43, 7.568], [3.665, 7.458, 9.595], [8.382, 10.131, 7.366], [8.503, 5.644, 8.794], [0.039, 7.816, 1.89], [7.161, 0.326, 1.524], [6.415, 6.234, 9.758], [9.25, 5.907, 4.648], [6.433, 5.208, 7.66], [7.985, 1.205, 5.53], [6.543, 9.461, 9.175], [7.449, 2.002, 8.018], [4.759, 0.722, 9.338], [1.695, 9.387, 3.086], [5.975, 5.621, 1.483], [3.725, 8.435, 3.851], [7.936, 5.812, 2.712], [9.99, 0.631, 1.739], [0.508, 3.907, 9.416], [3.156, 2.307, 10.056], [4.874, 7.013, 7.518], [8.68, 8.64, 1.086], [1.266, 4.976, 1.262], [3.047, 2.981, 1.816], [1.678, 8.257, 5.143], [8.853, 10.578, 9.842], [5.864, 2.528, 5.337], [5.713, 4.986, 4.92], [4.314, 4.964, 8.683], [1.927, 3.925, 4.713], [0.679, 6.153, 6.381], [3.672, 2.216, 6.152], [7.184, 1.789, 3.375], [7.793, 4.081, 1.112], [9.644, 6.665, 0.08], [8.541, 8.21, 4.482], [9.682, 2.759, 7.878], [9.739, 4.225, 3.109], [3.198, 5.232, 3.146], [3.042, 5.977, 5.314], [1.236, 3.243, 7.236], [2.381, 7.831, 0.835], [4.584, 8.713, 0.782], [6.512, 8.469, 3.117], [1.047, 10.041, 0.669], [8.554, 8.002, 9.084], [4.077, 9.205, 7.998], [3.549, 0.764, 0.897], [9.297, 7.331, 6.503], [7.723, 3.538, 4.954], [0.677, 1.555, 5.135], [8.104, 10.224, 3.545], [4.441, 0.919, 4.244]], "Si": [[2.064, 6.975, 6.122], [7.454, 0.745, 6.961], [1.325, 8.749, 1.61], [5.279, 10.132, 8.397], [8.179, 9.508, 8.861], [2.724, 4.566, 1.699]]}}, "structure_relaxed_by_dft": {"cubic_cell_side_angstrom": 10.642, "positions_angstrom": {"Al": [[1.95, 2.5, 5.831], [8.704, 10.471, 0.788], [5.186, 5.087, 10.447]], "B": [[8.543, 2.527, 8.626], [7.738, 8.921, 3.65], [0.312, 3.306, 8.263], [10.349, 6.748, 7.199], [0.536, 0.724, 1.07], [2.422, 8.669, 4.1], [7.157, 5.679, 8.671], [7.34, 3.43, 10.625], [9.02, 7.15, 5.2], [9.645, 7.678, 0.966], [7.268, 2.174, 4.698], [3.65, 8.078, 0.215], [3.805, 7.781, 8.186], [7.214, 5.125, 1.788], [5.11, 5.745, 7.901], [2.748, 2.052, 0.876], [7.491, 0.609, 2.789], [2.682, 4.962, 4.413], [4.546, 1.785, 5.176], [9.237, 6.745, 9.294], [3.909, 1.172, 10.249], [6.334, 3.941, 5.062], [9.009, 5.27, 3.45]], "Ca": [[5.083, 6.674, 3.6], [6.7, 7.857, 0.555], [4.902, 2.838, 8.147], [1.86, 5.719, 9.686], [4.707, 10.143, 2.584], [10.335, 10.335, 4.74], [10.089, 3.588, 5.309], [10.235, 3.59, 0.946]], "O": [[1.322, 1.811, 0.935], [10.509, 6.772, 8.548], [5.871, 0.26, 7.01], [6.074, 3.516, 10.181], [8.416, 2.86, 9.956], [3.654, 5.258, 0.558], [2.522, 7.363, 7.623], [3.679, 7.482, 9.625], [8.361, 10.097, 7.265], [8.499, 5.614, 8.721], [0.067, 7.74, 1.835], [7.157, 0.32, 1.499], [6.425, 6.196, 9.721], [9.205, 5.904, 4.704], [6.4, 5.165, 7.623], [7.993, 1.252, 5.512], [6.519, 9.434, 9.082], [7.424, 1.963, 8.015], [4.765, 0.715, 9.283], [1.587, 9.365, 3.168], [6.003, 5.628, 1.47], [3.687, 8.447, 3.834], [7.943, 5.806, 2.728], [9.885, 0.931, 1.479], [0.475, 3.894, 9.431], [3.226, 2.337, 10.049], [4.871, 7.011, 7.534], [8.75, 8.721, 1.057], [1.277, 4.929, 1.239], [3.15, 2.998, 1.818], [1.693, 8.276, 5.232], [8.819, 10.573, 9.72], [5.841, 2.53, 5.322], [5.637, 4.993, 4.887], [4.296, 4.955, 8.69], [1.94, 3.893, 4.714], [0.664, 6.139, 6.413], [3.661, 2.191, 6.174], [7.165, 1.784, 3.35], [7.788, 4.038, 1.148], [9.496, 6.627, 0.102], [8.669, 8.259, 4.465], [9.657, 2.723, 7.883], [9.765, 4.239, 3.15], [3.184, 5.244, 3.153], [3.018, 5.966, 5.327], [1.209, 3.257, 7.237], [2.419, 7.946, 0.884], [4.69, 8.636, 0.838], [6.584, 8.493, 3.158], [0.932, 10.076, 0.764], [8.509, 7.973, 9.057], [4.033, 9.197, 7.966], [3.605, 0.753, 0.879], [9.325, 7.382, 6.523], [7.676, 3.572, 4.897], [0.656, 1.521, 5.197], [8.212, 10.255, 3.497], [4.42, 0.895, 4.25]], "Si": [[2.056, 6.95, 6.16], [7.428, 0.742, 6.916], [1.294, 8.776, 1.656], [5.25, 10.122, 8.328], [8.152, 9.473, 8.772], [2.744, 4.57, 1.702]]}}, "run_times": ["melt and quench on the learned potential PET-MAD-S 1.6 (with VASP's single points, to correct its pressure), 6 runs (97 to 100 atoms): 7,394 to 7,625 s each on 4 vCPUs (AMD EPYC).", "r²SCAN+rVV10 relaxation in VASP, 6 runs (97 to 100 atoms): 274 to 1,014 s each on 16 vCPUs (AMD EPYC, Intel Xeon).", "r²SCAN response to a field in VASP, 4 runs (97 to 100 atoms): 822 to 1,621 s each on 16 vCPUs (AMD EPYC, Intel Xeon).", "r²SCAN+rVV10 force constants in VASP, 4 runs (97 to 100 atoms): 524 to 769 s each on 16 vCPUs (AMD EPYC).", "r²SCAN+rVV10 elastic constants in VASP, 6 runs (97 to 100 atoms): 642 to 1,297 s each on 16 vCPUs (AMD EPYC, Intel Xeon).", "HSE06 levels in VASP, 4 runs (97 to 100 atoms): 101 to 149 s each on 16 vCPUs (AMD EPYC, Intel Xeon).", "r²SCAN optical spectrum in VASP, 4 runs (97 to 100 atoms): 420 to 781 s each on 16 vCPUs (AMD EPYC, Intel Xeon).", "r²SCAN response to a field in VASP (again, by damped steps, as the Born charges had missed their sum rule) (100 atoms): 2,201 s on 16 vCPUs (AMD EPYC)."]}